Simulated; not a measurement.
{"formula": "BaMg5Bi4", "space_group": "P-3m1", "property": "point defect", "of": {"defect": "Bi vacancy", "site": ["Bi", "2d", "1/3", "2/3", 0.3962]}, "method": {"name": "r²SCAN+rVV10 supercell at one k-point, searched from several starting structures in PBEsol, corrected for its size, and set against HSE06's band edges", "program": "VASP 6.6.1, with our DFT code for the band edges and the permittivity, and pydefect 0.10.1 for the correction", "known_error": "Seven anion vacancies' levels were 0.6 eV from measured ones on average; formation energies were 0.5 eV off for Schottky and Frenkel pairs, nearly all in halides, and a like calculation of neutral oxygen vacancies was 0.8 eV off."}, "notes": ["Charges from +3 to −3 were calculated, in a supercell of 60 atoms whose images lie 9.5 Å apart. There, at one mean-value k-point, away from Γ, VASP relaxed 22 defect structures with PBEsol, and then, with r²SCAN+rVV10, the best at each charge that the defect held. A relaxation stops, often at its first step in the second functional, once it is predicted to gain under 4 meV more in the first or 8 meV in the second, and that gain is counted. One that runs out of steps may have up to 50 meV left. The size correction (after Kumagai and Oba) uses a static permittivity of 23 to 24 by axis. Of two sites it is on the one that is lowest at a charge of +3, by 0.35 eV in PBEsol. Its other charges were started only there, and on another site its levels may differ.", "The remaining notes are on the crystal's structure and ground state.", "Without spin–orbit coupling, the gap in r²SCAN+rVV10 of a compound of Pb, Bi or Po can be far wider than the real one, as it is in PbTe and Bi₂Te₃.", "With spin–orbit coupling a gap in r²SCAN+rVV10 is usually too narrow, so it needn't be nearer the real one than the gap without."], "caution": "Some of these results are doubtful; see the notes after them.", "structure": {"cell": {"a": 4.756, "c": 15.643}, "sites": [["Ba", "1a", 0, 0, 0], ["Mg", "1b", 0, 0, 0.5], ["Mg", "2d", "1/3", "2/3", 0.2048], ["Mg", "2d", "1/3", "2/3", 0.67], ["Bi", "2d", "1/3", "2/3", 0.3962], ["Bi", "2d", "1/3", "2/3", 0.8581]], "relaxed_in": "r²SCAN+rVV10", "starting_structure": "a calculated one, made by putting other elements into a structure from the Materials Project or the Crystallography Open Database and relaxing it with the learned potential PET-OMat"}, "values": {"host_band_gap_eV": 0.59, "stable_charges": [1, 0], "transition_levels": [{"charges": "+1/0", "above_valence_band_eV": 0.52, "below_conduction_band_eV": 0.07}], "formation_energy_with_fermi_level_at_valence_band_top_eV": {"+3": 1.65, "+2": 1.61, "+1": 1.36, "0": 1.88, "-1": 2.56, "-2": 3.44, "-3": 4.62}, "formation_energy_with_fermi_level_in_mid_gap_eV": 1.66, "growth_for_these_energies": {"favours_the_defect": "most", "chemical_potentials_from_elements_at_0_K_eV": {"Bi": -0.78}, "in_equilibrium_with": ["the phases into which the crystal would decompose, in its place", "elemental Mg", "solid Mg₃Bi₂ from the Materials Project"]}, "opposite_growth": {"chemical_potentials_from_elements_at_0_K_eV": {"Bi": 0.0}, "in_equilibrium_with": ["the phases into which the crystal would decompose, in its place", "elemental Bi"], "adds_to_formation_energy_eV": 0.78}, "unpaired_electrons": {"+1": 0, "0": 1}}, "ground_state": {"method": "r²SCAN+rVV10", "program": "our DFT code", "energy_above_hull_meV_per_atom": 7, "magnetic_order": "none"}, "notes_on_the_results": {"notes": ["Aligned by the mean electrostatic potential, HSE06's valence-band top lies 0.15 eV below r²SCAN+rVV10's, and its conduction-band bottom 0.02 eV below r²SCAN+rVV10's, whose gap is 0.46 eV with the supercell's settings. Spin–orbit coupling is left out, and may narrow that gap by up to about 1 eV. Unless it is said below, a deep level stays put while those edges move, so its depth changes by that edge's shift.", "No negative state was found to be stable in the gap (though the crossing (0/−1) lies only 0.08 eV inside the conduction band).", "At a charge of +1, its 7 nearest Mg (at first 2.93 to 3.19 Å away) move by up to 0.3 Å outwards and 0.3 Å inwards. At a charge of 0, with one unpaired electron and 32% of the atoms' spin on three Mg, its 7 nearest Mg (at first 2.93 to 3.19 Å away) move by up to 0.3 Å outwards and 0.6 Å inwards.", "At a charge of +3 it or the atoms near it can rearrange, but the best such structure that was found misses being stable by 0.29 eV where it comes nearest: its 7 nearest Mg (at first 2.93 to 3.19 Å away) move by 0.3 to 0.5 Å outwards.", "These energies put the crystal 7 meV per atom above its competing phases of other formulas, which is within the functional's error, so it is taken as level with them, which narrows the chemical potentials' range or fixes them.", "Not every starting structure settled in the search for a distortion that traps an electron at a charge of +3, so a lower state at a charge of +2 may have been missed.", "At a charge of +2 and −2, where it isn't stable, the last carriers may be the band's own, which only so small a cell holds near the defect."]}, "run_times": {"this_property": ["Our DFT code, r²SCAN single point, 2 runs (10 atoms): 6 s (36 k-points) and 8 s (144 k-points) on 4 vCPUs (AMD EPYC).", "Our DFT code, r²SCAN single point with band energies (10 atoms, 98 k-points, bands at 76 k-points): 11 s on 16 vCPUs (AMD EPYC).", "Our DFT code, r²SCAN single point with band energies, 3 runs (10 atoms, 98 k-points): from 8 s (bands at 5 k-points) to 12 s (bands at 26 k-points) on 4 vCPUs (AMD EPYC), summing to 31 s.", "Our DFT code, HSE06 single point with band energies (10 atoms, 72 k-points, bands at 1 k-point): 69 s on 16 vCPUs (AMD EPYC).", "Our DFT code, r²SCAN single point with band energies (10 atoms, 72 k-points, bands at 4 k-points): 5 s on 4 vCPUs (AMD EPYC).", "Our DFT code, r²SCAN DFPT Γ-point phonons, permittivity and Born charges with their ground state (10 atoms, 144 k-points, 1,125-point k-mesh for the density and further k-points of its own for the field's response): 2.6 min on 16 vCPUs (AMD EPYC).", "pydefect, finite-size charge corrections, 27 runs: 2 to 3 s each on 4 vCPUs, summing to 57 s.", "Its runs, timed or not, include those on the perfect crystal, and any on an element, but not those behind its hull of competing phases."]}}